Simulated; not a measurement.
{"formula": "Cu2(PO4)(OH)", "space_group": "P2_1/c", "property": "magnetic ordering temperature, exchange couplings and magnons", "method": {"name": "r²SCAN+U (U = 3 eV on Cu) fit to collinear orders' energies, with a classical Monte Carlo", "program": "The DFT code and UppASD 6.0.2", "known_error": "Our tests had too few crystals with such spins to give its error."}, "notes": ["The couplings are from the energies of collinear orders, with the relaxed crystal held. 21 runs were made, in cells of up to 144 atoms. The k-meshes have 8 to 18 points.", "The magnons are from linear spin-wave theory without anisotropy.", "Without a U, this fit gave KCuF₃ five times its measured temperature, so with spins on Cu its temperatures may be far too high.", "The Curie–Weiss temperature is much rougher than an ordering temperature, and can have the wrong sign where couplings compete.", "A coupling's neighbours are the number of such pairs that an atom of its first site has, on average.", "With the same couplings, quantum spins S would have mean-field and Curie–Weiss temperatures (S + 1)/S times as large as these classical ones.", "With a U the couplings and magnons may still be too strong. Classical spins order too low, which can hide that in the temperature.", "An element's sites are numbered as they come in the structure.", "The remaining notes are on the crystal's structure and ground state.", "In our tests on ten oxides and oxychlorides of divalent Cu, the gap in r²SCAN with a U missed measured ones by 0.4 eV on average, and was from 1.0 too narrow to 0.4 too wide.", "r²SCAN+U can choose the wrong magnetic order, or give one to a crystal that really has none."], "caution": "Some of these results are doubtful; see the notes after them.", "values": {"neel_temperature_K": 18, "mean_field_temperature_K": 54, "curie_weiss_temperature_K": -48, "model_keeps_the_order": true, "magnon_bandwidth_meV": 30, "fastest_magnon_speed_km_per_s": 8.5, "slowest_magnon_speed_km_per_s": 2.5, "mean_spins_with_what_they_induce_μB": {"Cu2": 1.0, "Cu1": 1.0}, "chief_couplings": [{"pair": "Cu2–Cu2", "distance_Å": 2.95, "neighbours": 1, "spins": "parallel", "J_meV": 1.24}, {"pair": "Cu1–Cu1", "distance_Å": 3.06, "neighbours": 1, "spins": "opposed", "J_meV": -2.52}, {"pair": "Cu1–Cu1", "distance_Å": 5.4, "neighbours": 2, "spins": "opposed", "J_meV": -0.93}, {"pair": "Cu2–Cu1", "distance_Å": 3.4, "neighbours": 1, "spins": "opposed", "J_meV": -3.93}, {"pair": "Cu2–Cu1", "distance_Å": 3.47, "neighbours": 1, "spins": "opposed", "J_meV": -7.03}]}, "structure": {"cell": {"a": 5.887, "b": 8.387, "c": 9.964, "beta": 126.12}, "sites": [["Cu", "4e", 0.1258, 0.126, 0.1376], ["Cu", "4e", 0.2478, 0.5018, 0.9983], ["H", "4e", 0.4118, 0.2102, 0.4224], ["P", "4e", 0.2395, 0.7483, 0.2333], ["O", "4e", 0.1103, 0.7291, 0.8278], ["O", "4e", 0.1349, 0.5879, 0.1341], ["O", "4e", 0.1379, 0.6161, 0.6027], ["O", "4e", 0.3772, 0.1034, 0.376], ["O", "4e", 0.4406, 0.2493, 0.6454]], "relaxed_in": "r²SCAN+U (U = 3 eV on Cu)", "starting_structure": "a measured one from the Crystallography Open Database"}, "ground_state": {"method": "r²SCAN+U", "program": "dft", "energy_above_hull_meV_per_atom": 0, "magnetic_order": "antiferromagnetic"}, "notes_on_the_results": {"notes": ["They are fitted to E = −Σ J e·e over pairs of unit vectors, so a positive J favours parallel spins. There are 16 couplings, out to 5.5 Å, which take in those of longer bonds. Of the couplings, 11 are too small to tell from none, and taken as none. The fit misses the energies by 0.48 meV per spin, where those energies span 13 meV per spin. With only 7 of the couplings it misses by 0.73, so the others may be standing in for something else, and the results are rough.", "All of one atom's couplings add up to: Cu2 +12.2, Cu1 +15.3 meV. In such a sum each counts as positive where it favours this order. In the model, parallel spins lie 13 meV per spin above this order, with the structure held.", "In the model this order is stable against every small turn, so no spiral, canting or other order lies lower.", "The remaining notes are on the crystal's structure and ground state.", "The crystal's relaxation began in space group Pnnm with 36 atoms in the primitive cell, and didn't keep that symmetry."]}, "run_times": {"this_property": ["r²SCAN+U single point, 21 runs (spin-polarised): from 24 s (72 atoms, 18 k-points) to 90 s (144 atoms, 8 k-points) on 16 vCPUs (AMD EPYC), summing to 15 min.", "UppASD, classical Heisenberg Monte Carlo temperature scan with the model's ground state and spin waves (16 spins and 32 couplings per cell, supercells of some thousands of spins): 17 s on 16 vCPUs (Intel Xeon).", "Together these used 4.2 vCPU-hours."]}}